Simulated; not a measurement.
{"formula": "Ba2MgMo4O10(SeO3)4", "space_group": "P1", "property": "magnetic ground state among collinear orders", "method": {"name": "r²SCAN+U (U = 2.7 eV on Mo)", "program": "dft", "known_error": "On oxides and halides with a U in our tests, it told rightly whether a magnet has a net moment or is an antiferromagnet in 158 of 184, missed measured ordered moments by 0.3 μB on average, and gave an order to 10 of 11 that really have none. Its competing phases and elements may have used any of our builds. Put on one zero, their energies agreed within 0.13 meV per atom in nine of ten, but about one magnetic run in fifty ended in another state."}, "notes": ["The moments are spins alone, and a site's is that within a sphere whose radius is about 0.4 of its atom's shortest bond. That holds only a third to three quarters of a 4d or 5d ion's spin.", "A label such as Mo1 counts that element's sites, in the structure's order.", "The gap in r²SCAN+U may be too narrow, but a U on Mo or W can also open a gap in a crystal that is really a metal.", "A U can give moments to a compound with one d electron that really has none, as it does the metal SrVO₃, and VO₂, whose ions really pair."], "caution": "Some of these results are doubtful; see the notes after them.", "values": {"magnetic_order": "ferromagnetic", "kind_of_order_is_decided_in_this_method": false, "net_moment_μB_per_formula_unit": 2.0, "magnetisation_T": 0.046, "site_moments_μB": {"Mo1": 0.43, "Mo3": 0.41, "O3": -0.05, "O13": -0.05, "O19": 0.04, "O20": 0.1}, "list_of_orders": [{"order": "parallel spins", "energy_meV_per_magnetic_atom": 0}, {"order": "spins opposed in none of the Mo1–Mo3 pairs at 5.44 Å, none at 5.46 Å, all at 5.80 Å and none at 8.75 Å", "energy_meV_per_magnetic_atom": 0.0}, {"order": "spins opposed in all of the Mo1–Mo3 pairs at 5.44 Å, none at 5.46 Å, half at 5.80 Å and none at 8.75 Å", "energy_meV_per_magnetic_atom": 0.0}, {"order": "spins opposed in none of the Mo1–Mo3 pairs at 5.44 Å, none at 5.46 Å, none at 5.80 Å and all at 8.75 Å", "energy_meV_per_magnetic_atom": 0.1}]}, "structure": {"cell": {"a": 7.911, "b": 7.986, "c": 8.887, "alpha": 89.36, "beta": 64.52, "gamma": 90.13}, "sites": [["Ba", "1a", 0, 0, 0], ["Ba", "1a", 0.4665, 0.4899, 0.001], ["Mg", "1a", 0.8699, 0.7166, 0.7256], ["Mo", "1a", 0.1066, 0.4758, 0.7592], ["Mo", "1a", 0.3879, -0.0104, 0.2069], ["Mo", "1a", 0.5976, 0.0062, 0.7802], ["Mo", "1a", 0.8652, 0.4855, 0.1967], ["Se", "1a", 0.1344, 0.6263, 0.4011], ["Se", "1a", 0.3648, 0.1283, 0.5702], ["Se", "1a", 0.5483, 0.6333, 0.5692], ["Se", "1a", 0.9568, 0.1402, 0.4082], ["O", "1a", 0.0487, 0.41, 0.992], ["O", "1a", 0.0778, -0.0256, 0.2905], ["O", "1a", 0.1149, 0.6968, 0.7602], ["O", "1a", 0.1097, 0.5077, 0.2559], ["O", "1a", 0.1643, 0.2236, 0.7112], ["O", "1a", 0.2101, 0.4794, 0.4982], ["O", "1a", 0.2702, 0.0057, 0.4709], ["O", "1a", 0.3377, 0.7243, 0.2794], ["O", "1a", 0.3753, 0.983, 0.7098], ["O", "1a", 0.3617, 0.2006, 0.181], ["O", "1a", 0.4067, 0.4885, 0.7071], ["O", "1a", 0.408, 0.9105, 0.004], ["O", "1a", 0.5525, 0.211, 0.8304], ["O", "1a", 0.613, 0.9773, 0.1875], ["O", "1a", 0.6298, 0.725, 0.7011], ["O", "1a", 0.6607, 0.4347, 0.1852], ["O", "1a", 0.7409, 0.5147, 0.4555], ["O", "1a", 0.7531, 0.0344, 0.5304], ["O", "1a", 0.7978, 0.9324, 0.8205], ["O", "1a", 0.856, 0.4807, 0.7955], ["O", "1a", 0.8877, 0.2273, 0.2686], ["O", "1a", 0.8865, 0.6967, 0.151]], "relaxed_in": "r²SCAN+U (U = 2.7 eV on Mo)", "starting_structure": "a calculated one from the Materials Project"}, "ground_state": {"method": "r²SCAN+U", "program": "dft", "energy_above_hull_meV_per_atom": 84}, "notes_on_the_results": {"notes": ["By their coarse meshes of k-points, the list's energies can be several meV off.", "The lowest orders that were compared lie within 1 meV per magnetic atom of each other, so in this method the crystal would order only below about 10 K, if at all, unless other pairs of spins couple more strongly.", "Another structure of this formula, one from the Materials Project in space group P1 too but with its atoms arranged differently, lies 16 meV per atom below the crystal.", "The magnetic order is undecided, since the lowest states are too close to rank with confidence. One of them has opposed spins and no net moment, and the values are for another.", "This is the lowest state found from 17 collinear starts. The list's distances and energies, per magnetic atom, are from rougher runs with fewer k-points, on the structure relaxed from parallel spins. With the full k-points, and relaxed only where that promised a gain, the best other state lies within 0.1 meV per magnetic atom of it. The list leaves out further states, from +0.1 up. The atoms that count as magnetic here are half of the Mo.", "The electrons with a U may settle in several states, and this is the lowest that a search found in this cell."]}}